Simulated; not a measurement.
{"formula": "K4PtO4", "space_group": "C2/m", "property": "relaxed structure and formation energy", "method": {"name": "r²SCAN", "program": "our DFT code", "known_error": "On oxides and halides in our tests, it missed measured formation enthalpies by 0.07 eV per atom and volumes by 1% on average. Its competing phases and elements may have used any of our builds. Put on one zero, their energies agreed within 0.13 meV per atom in nine of ten, but about one magnetic run in fifty ended in another state."}, "notes": ["A learned potential took the relaxation's first steps, and DFT finished it. No distortion of lower symmetry was looked for, except any that an order of spins or orbitals brings, so the crystal may be unstable against one.", "The values with spin–orbit coupling rest on a further run, with no atom moved and the spins started along c. All the others leave it out. In our tests on six compounds, our DFT code and VASP differed by 0.01 eV per atom on average in the coupling's effect on the formation energy.", "The hull is built from a list of measured and predicted phases of these elements, in the same method. Most of those were relaxed by a learned potential and then loosely by DFT, which in a few left the potential's cell as it was.", "In our tests the cohesive energies of 22 transition metals missed by 0.4 eV per atom on average, and a compound carries its elements' errors in proportion.", "A label such as K1 counts that element's sites, in the structure's order.", "The formation energy is relative to bcc K, fcc Pt and O₂ molecules.", "Its gap is called direct or indirect in the zone of the magnetic cell, which is twice as large as the crystal's primitive cell and folds its bands.", "The magnetic orders were compared without spin–orbit coupling, which is strong on Pt, and can change which is lowest.", "r²SCAN can choose the wrong magnetic order, or give one to a crystal that really has none."], "caution": "Some of these results are doubtful; see the notes after them.", "structure": {"cell": {"a": 9.027, "b": 6.314, "c": 6.11, "beta": 104.78}, "sites": [["K", "4i", 0.1901, 0, 0.5867], ["K", "4i", 0.3762, 0, 0.1385], ["Pt", "2a", 0, 0, 0], ["O", "8j", 0.1093, 0.2163, 0.2033]], "relaxed_in": "r²SCAN", "before_relaxation": {"source": "a calculated one, made by putting other elements into a structure from the Materials Project or the Crystallography Open Database and relaxing it with the learned potential PET-OMat", "space_group": "C2/m", "cell": {"a": 9.276, "b": 6.388, "c": 6.218, "beta": 105.78}, "sites": [["K", "4i", 0.1905, 0, 0.5859], ["K", "4i", 0.377, 0, 0.1401], ["Pt", "2a", 0, 0, 0], ["O", "8j", 0.1101, 0.2156, 0.2014]]}}, "values": {"formation_energy_eV_per_atom": -1.278, "energy_above_hull_meV_per_atom": 0, "cohesive_energy_eV_per_atom": 3.55, "band_gap_eV": 0.31, "gap_is_direct": false, "least_direct_gap_eV": 0.33, "density_g_per_cm3": 4.1, "volume_Å3_per_atom": 18.71, "magnetic_order": "antiferromagnetic", "kind_of_order_is_decided_in_this_method": true, "net_moment_μB_per_formula_unit": 0.0, "formation_energy_with_spin_orbit_eV_per_atom": -1.288, "band_gap_with_spin_orbit_eV": 0.36, "dimensions_of_bonding": 3, "is_polar": false, "nearest_neighbours_Å": {"Pt–O": 1.94, "K–O": 2.64}, "neighbours": {"K1": "4 O (2 at 2.64 and 2 at 2.65 Å) [KO₄, all to one side, with angles of 62, 86, 95 and 141°; 2 more O at 3.55 Å]", "K2": "6 O (2 at 2.71, 2 at 2.78 and 2 at 2.88 Å)", "Pt": "4 O at 1.94 Å [PtO₄ square]", "O": "1 Pt at 1.94 Å and 5 K at 2.64 to 2.88 Å"}, "shortest_distances_of_other_pairs_Å": {"K–K": 3.13, "K–Pt": 3.28}, "lowest_mixture_of_other_formulas": [{"formula": "K3PtO3", "space_group": "P2_1/c", "share_of_atoms": 0.778, "formation_energy_eV_per_atom": -1.25, "structure_is_by_analogy": true}, {"formula": "K2O2", "space_group": "Cmce", "share_of_atoms": 0.222, "formation_energy_eV_per_atom": -1.18, "structure_is_from": "the Materials Project"}], "energy_above_that_mixture_meV_per_atom": -43}, "notes_on_the_results": {"notes": ["Another structure of this formula, one from Alexandria in space group I4/m, lies 8 meV per atom above the crystal.", "The relaxed crystal is itself among the listed phases, one built by analogy with a form of K₄IrO₄.", "In its magnetic order, a distortion strains the crystal by up to 1.2% and shifts atoms by up to 0.04 Å, which is averaged out in the structure that is given. Before that averaging, Pt has 4 O (2 at 1.89 and 2 at 1.99 Å).", "Spin–orbit coupling changes the gap by at most a third, and on average narrows the direct gaps by under a third of the least one, so the bands are taken not to be inverted by it.", "Without a U, the gap in r²SCAN of a compound with moments on an open d shell can be several times too narrow."]}, "run_times": {"relaxation_and_ground_state": ["Our DFT code, r²SCAN single point, 2 runs (9 atoms): 16 s (48 k-points, spin-polarised) and 22 s (294 k-points, light settings) on 4 vCPUs (Intel Xeon).", "Our DFT code, r²SCAN single point, 15 runs (spin-polarised): from 8 s (9 atoms, 320 k-points, light settings) to 64 s (18 atoms, 288 k-points) on 16 vCPUs, summing to 5.5 min.", "Our DFT code, r²SCAN relaxation, 2 runs (spin-polarised): 12 s (9 atoms, 245 k-points, 5 steps) and 70 s (18 atoms, 120 k-points, 12 steps) on 16 vCPUs.", "Our DFT code, r²SCAN single point with band energies, 3 runs (18 atoms, spin-polarised): from 19 s (40 k-points, bands at 14 k-points) to 76 s (288 k-points, bands at 75 k-points) on 16 vCPUs, summing to 2.2 min.", "Our DFT code, r²SCAN+SOC single point with band energies, 2 runs (18 atoms, 40 k-points): 47 s (with a search for the band edges over many further k-points) and 48 s (bands at 14 k-points) on 16 vCPUs (Intel Xeon).", "Together these used 2.9 vCPU-hours."]}}